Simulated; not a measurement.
{"material": "amorphous SiO₂/largely crystalline HfO₂ with an oxide layer of 50% Al and 50% Na", "family": "dipole layers between amorphous silica and largely crystalline hafnia", "design": {"dopant": "Na", "codopant": "Al", "share": 50}, "added_cations_1e14_per_cm2": {"Al": 3.63, "Na": 3.63}, "method": "Learned potentials made this structure. NEP89 quenched the two films, and PET-MAD relaxed them, and then, with every mass set to 25 u, melted the middle of the stack at 5000 K, held it at 3200 K for 4.5 ps, cooled it to 1400 K in 9 ps and then to 100 K, and relaxed it. r²SCAN at 500 eV (PAW, Γ point, dipole correction) then relaxed it for up to 12 steps, towards 0.12 eV/Å. Atoms tagged 0 stayed where the potentials put them, and those tagged 2 moved as one body. The undoped stacks' and crystalline oxides' values were calculated beforehand in the DFT code, with the same PAW files. A threshold shift is the vacuum step of a blank, which is the same stack with a layer of HfO₂, less this stack's.", "check_against_measurements": "This method missed its check: for six elements, differences between mean shifts were 0.32 V off, where 0.25 was allowed and predicting no change gives 0.44. That supports a large change's direction, and not its size. The other quantities are unchecked. Measured with Al alone, in other stacks: +40 mV for each 10¹⁴/cm² (Suarez-Segovia et al., IEEE Electron Device Letters), and +0.12 V for 0.56 nm of its oxide (Zheng et al., IEEE Transactions on Electron Devices, 2022). No measured shift was compared for Na.", "limits": "There is no silicon channel, gate metal or fixed charge, and the layer was put at the interface by hand. The potentials have no explicit long-range electrostatics. PET-MAD's energies favour large dipoles more than r²SCAN's do, so it probably exaggerates differences between layers. The slab's free faces can set its gap. The melt's height is fixed by an assumed volume for each oxide, which the added thickness mostly repeats.", "note": "This is one small glass. Its step scatters from glass to glass by 0.6 to 1.2 V, depending on the layer, so only the mean of many is a prediction. A state's shares are as the DFT code divides it among the atoms, and another division would give other shares.", "zero_of_the_shifts": "The blank only adds HfO₂ to HfO₂, which should shift nothing, yet its vacuum step lies 0.26 ± 0.05 V from that of the stack with no layer, for an unknown cause. So the zero of these shifts is unsure by about that much, and those from the blank were mostly more negative than the measured ones.", "threshold_shift_of_all_cells_V": {"mean": -0.811, "standard_error": 0.077, "cells": 125, "mean_from_the_stack_with_no_layer": -0.545}, "r2SCAN": {"vacuum_step_hafnia_less_silica_eV": -0.358, "slab_gap_eV": 3.965, "highest_filled_state_shares": {"O": 0.95, "Si": 0.0, "Hf": 0.02, "Na": 0.01, "Al": 0.02}, "lowest_empty_state_shares": {"O": 0.42, "Si": 0.01, "Hf": 0.57, "Na": 0.01, "Al": 0.0}, "threshold_shift_V": -1.167, "largest_force_left_eV_per_angstrom": 0.119, "dopants": {"Al": {"effective_coordination_number": 4.23, "oxygen_bond_angstrom": 1.801, "share_of_its_oxygens_on_Si": 0.5, "share_of_its_oxygens_on_Hf": 0.5}, "Na": {"effective_coordination_number": 3.61, "oxygen_bond_angstrom": 2.328, "share_of_its_oxygens_on_Si": 0.5, "share_of_its_oxygens_on_Hf": 0.67}}, "Si_O_Si_bridges": 42, "oxygens_on_one_Si": 12, "O_O_bonds": 0}, "structure_from_the_learned_potentials": {"cell_angstrom": [10.5, 10.5, 28.0], "elements": "O Si Si O O O Si O O O O Si O Si Si O Si Si O O O Si Si O O O O O O O O O Si O O O Si Si O O O Si O O O O Si O Si O Si O O O O Si O O Si Si O O Si Si O O Si O Si O O O Hf O O Hf O O Hf O O O Hf Hf Hf O O Hf O O Hf O O Hf O O O Hf O O O O O O Hf Hf O O O O O O O O O O O Hf Hf O O O O O O Hf Hf O O Hf O O Hf Hf Hf O O O O Hf O Hf Hf Hf Na O O Na O O O O Na O Al O Al Na Al Al", "tags": "1101111001111010111110111011011110010100000000110000011001111100100100001221221122211221221112221111111221112112122212211121221222112222211112211111111111111111", "positions_angstrom": [[1.652, 2.704, 9.504], [1.697, 7.947, 9.273], [0.545, 3.571, 8.743], [2.66, 0.846, 10.896], [10.495, 4.653, 9.834], [0.721, 2.237, 12.003], [7.0, 2.848, 10.813], [4.433, 6.752, 5.156], [5.133, 9.379, 5.652], [9.286, 9.683, 11.136], [4.84, 5.474, 9.4], [10.024, 6.103, 10.392], [9.322, 0.761, 13.397], [8.955, 9.348, 6.792], [3.444, 9.948, 11.029], [5.259, 4.156, 5.212], [2.223, 9.778, 13.748], [9.73, 9.756, 12.723], [2.5, 8.937, 15.113], [5.93, 1.881, 10.035], [9.868, 5.979, 11.969], [8.358, 6.497, 8.046], [7.964, 8.952, 14.871], [8.449, 2.211, 11.075], [6.421, 3.321, 12.24], [4.256, 7.725, 7.593], [8.675, 6.52, 9.613], [0.418, 7.423, 10.073], [6.817, 6.023, 7.97], [5.804, 4.204, 14.652], [0.82, 9.447, 12.938], [8.944, 8.633, 13.571], [5.95, 0.378, 9.397], [9.848, 2.943, 7.768], [9.446, 10.3, 8.006], [9.897, 5.778, 14.639], [4.066, 5.213, 5.59], [6.248, 4.67, 13.172], [5.896, 3.523, 7.622], [5.955, 1.586, 5.697], [10.474, 4.151, 5.479], [6.244, 3.152, 6.076], [1.408, 8.662, 7.829], [2.59, 8.597, 5.589], [10.284, 9.016, 5.867], [8.441, 7.936, 7.366], [9.165, 5.358, 13.286], [0.034, 0.853, 9.885], [6.064, 0.06, 6.31], [7.864, 3.404, 5.89], [1.165, 8.214, 6.296], [2.559, 4.74, 5.142], [1.379, 4.453, 7.645], [7.512, 10.457, 9.542], [6.52, 9.365, 14.402], [1.242, 4.994, 6.094], [0.971, 6.608, 6.125], [2.518, 6.542, 9.173], [1.261, 1.597, 10.639], [9.165, 10.48, 9.667], [4.936, 10.026, 10.369], [7.078, 4.161, 9.851], [9.262, 3.897, 6.554], [3.867, 6.323, 8.383], [2.588, 8.908, 10.16], [5.434, 0.229, 7.81], [4.122, 8.143, 5.995], [3.445, 9.47, 12.597], [6.134, 4.733, 8.683], [9.126, 5.378, 7.196], [7.634, 10.082, 6.153], [3.843, 5.244, 7.189], [3.581, 2.11, 17.263], [5.43, 7.636, 21.041], [5.429, 10.359, 20.848], [0.364, 2.462, 17.672], [8.929, 7.635, 21.04], [7.181, 5.149, 22.802], [3.532, 7.729, 16.439], [3.691, 0.98, 19.188], [8.932, 10.359, 20.848], [0.179, 2.709, 22.852], [8.929, 3.856, 22.429], [9.186, 4.945, 18.751], [6.915, 2.222, 17.431], [3.678, 5.15, 22.803], [8.928, 2.385, 21.04], [3.853, 4.657, 14.394], [3.679, 7.958, 22.855], [7.179, 2.708, 22.858], [8.958, 10.311, 18.703], [0.202, 1.044, 19.274], [5.082, 3.318, 17.901], [8.931, 9.106, 22.431], [0.18, 7.958, 22.854], [0.18, 10.4, 22.805], [0.048, 9.188, 18.282], [1.841, 5.343, 18.652], [3.653, 2.659, 15.387], [2.051, 6.643, 17.172], [2.222, 3.548, 17.805], [5.32, 8.75, 16.997], [1.666, 4.079, 14.726], [0.178, 5.15, 22.803], [1.93, 3.856, 22.429], [6.841, 7.559, 17.394], [7.266, 6.346, 19.086], [0.061, 3.67, 19.284], [7.179, 10.398, 22.805], [5.299, 0.891, 17.088], [1.825, 0.982, 17.255], [8.931, 5.109, 20.845], [3.704, 5.894, 19.25], [1.93, 10.358, 20.848], [5.43, 5.11, 20.846], [5.43, 2.385, 21.042], [7.024, 1.058, 19.157], [5.43, 3.856, 22.429], [7.179, 6.521, 21.329], [5.348, 6.215, 17.169], [7.276, 9.116, 18.611], [0.117, 6.353, 19.199], [1.93, 2.384, 21.04], [10.385, 2.336, 15.566], [3.68, 2.709, 22.855], [3.679, 1.269, 21.331], [5.553, 5.042, 18.724], [7.18, 7.957, 22.856], [1.929, 5.109, 20.846], [1.93, 9.105, 22.43], [7.457, 3.954, 18.319], [3.811, 6.58, 14.907], [0.179, 6.52, 21.328], [5.43, 9.106, 22.431], [0.178, 1.27, 21.33], [1.929, 7.636, 21.038], [3.679, 10.4, 22.806], [8.973, 1.475, 17.511], [3.301, 3.409, 12.919], [1.771, 10.116, 18.749], [3.372, 9.001, 18.397], [7.179, 1.27, 21.331], [3.679, 6.521, 21.328], [5.244, 10.098, 18.621], [0.093, 7.547, 15.965], [9.405, 3.719, 13.443], [7.446, 2.011, 15.542], [5.178, 7.806, 13.376], [2.213, 0.826, 14.048], [10.127, 4.446, 16.974], [8.032, 7.609, 15.855], [8.827, 10.012, 15.804], [3.716, 4.37, 11.078], [7.577, 5.605, 13.12], [2.315, 2.526, 14.058], [4.954, 5.517, 12.698], [10.485, 4.156, 15.2], [5.636, 1.009, 14.55], [9.537, 2.28, 12.454], [9.002, 1.222, 15.411]]}, "structure_after_r2SCAN": {"cell_angstrom": [10.5, 10.5, 28.0], "elements": "O Si Si O O O Si O O O O Si O Si Si O Si Si O O O Si Si O O O O O O O O O Si O O O Si Si O O O Si O O O O Si O Si O Si O O O O Si O O Si Si O O Si Si O O Si O Si O O O Hf O O Hf O O Hf O O O Hf Hf Hf O O Hf O O Hf O O Hf O O O Hf O O O O O O Hf Hf O O O O O O O O O O O Hf Hf O O O O O O Hf Hf O O Hf O O Hf Hf Hf O O O O Hf O Hf Hf Hf Na O O Na O O O O Na O Al O Al Na Al Al", "tags": "1101111001111010111110111011011110010100000000110000011001111100100100001221221122211221221112221111111221112112122212211121221222112222211112211111111111111111", "positions_angstrom": [[1.586, 2.69, 9.577], [1.685, 7.912, 9.253], [0.545, 3.571, 8.743], [2.57, 0.786, 10.872], [10.487, 4.66, 9.819], [0.604, 2.094, 12.093], [6.935, 2.806, 10.758], [4.433, 6.752, 5.156], [5.133, 9.379, 5.652], [9.156, 9.513, 10.998], [4.841, 5.477, 9.387], [9.996, 6.104, 10.378], [9.035, 0.582, 13.229], [8.955, 9.348, 6.792], [3.391, 9.911, 11.008], [5.259, 4.156, 5.212], [1.992, 9.682, 13.627], [9.528, 9.6, 12.591], [2.13, 8.798, 14.953], [5.842, 1.889, 9.963], [9.754, 5.986, 11.933], [8.358, 6.497, 8.046], [7.606, 8.716, 14.596], [8.37, 2.11, 10.952], [6.348, 3.221, 12.186], [4.256, 7.725, 7.593], [8.657, 6.53, 9.604], [0.419, 7.4, 10.072], [6.817, 6.023, 7.97], [5.523, 4.256, 14.486], [0.635, 9.399, 12.742], [8.789, 8.459, 13.453], [5.896, 0.372, 9.388], [9.848, 2.943, 7.768], [9.446, 10.3, 8.006], [9.545, 5.672, 14.534], [4.066, 5.213, 5.59], [6.025, 4.615, 13.0], [5.896, 3.523, 7.622], [5.955, 1.586, 5.697], [10.474, 4.151, 5.479], [6.244, 3.152, 6.076], [1.408, 8.662, 7.829], [2.59, 8.597, 5.589], [10.284, 9.016, 5.867], [8.441, 7.936, 7.366], [8.897, 5.329, 13.131], [-0.054, 0.82, 9.943], [6.064, 0.06, 6.31], [7.864, 3.404, 5.89], [1.165, 8.214, 6.296], [2.559, 4.74, 5.142], [1.379, 4.453, 7.645], [7.45, 10.459, 9.472], [6.232, 9.094, 13.942], [1.242, 4.994, 6.094], [0.971, 6.608, 6.125], [2.49, 6.502, 9.128], [1.178, 1.545, 10.671], [9.087, 10.444, 9.637], [4.89, 10.038, 10.382], [7.073, 4.147, 9.842], [9.262, 3.897, 6.554], [3.867, 6.323, 8.383], [2.619, 8.851, 10.106], [5.434, 0.229, 7.81], [4.122, 8.143, 5.995], [3.304, 9.408, 12.56], [6.134, 4.733, 8.683], [9.126, 5.378, 7.196], [7.634, 10.082, 6.153], [3.843, 5.244, 7.189], [2.992, 1.85, 16.824], [4.778, 7.344, 20.614], [4.777, 10.067, 20.42], [-0.189, 2.202, 17.344], [8.278, 7.344, 20.612], [6.53, 4.858, 22.375], [3.034, 7.395, 16.143], [3.068, 0.693, 18.759], [8.28, 10.067, 20.421], [-0.473, 2.417, 22.425], [8.278, 3.565, 22.002], [8.564, 4.66, 18.363], [6.287, 1.995, 16.997], [3.027, 4.858, 22.375], [8.276, 2.093, 20.612], [3.538, 4.49, 14.051], [3.027, 7.666, 22.427], [6.527, 2.416, 22.431], [8.373, 10.043, 18.23], [-0.414, 0.733, 18.851], [4.467, 3.004, 17.63], [8.279, 8.814, 22.004], [-0.472, 7.666, 22.427], [-0.472, 10.108, 22.378], [-0.529, 8.908, 17.853], [1.177, 5.06, 18.229], [3.31, 2.663, 15.076], [1.473, 6.361, 16.78], [1.647, 3.244, 17.479], [4.797, 8.522, 16.576], [1.255, 3.885, 14.346], [-0.473, 4.858, 22.375], [1.278, 3.564, 22.002], [6.264, 7.301, 17.028], [6.6, 6.072, 18.701], [-0.615, 3.356, 18.96], [6.528, 10.107, 22.378], [4.688, 0.631, 16.639], [1.235, 0.719, 16.85], [8.279, 4.818, 20.418], [3.058, 5.616, 18.824], [1.278, 10.067, 20.42], [4.778, 4.818, 20.419], [4.778, 2.093, 20.615], [6.392, 0.801, 18.702], [4.778, 3.564, 22.002], [6.527, 6.229, 20.902], [4.697, 5.999, 16.776], [6.699, 8.838, 18.237], [-0.539, 6.089, 18.78], [1.278, 2.092, 20.613], [9.838, 2.182, 15.26], [3.028, 2.417, 22.428], [3.027, 0.978, 20.903], [4.9, 4.781, 18.318], [6.528, 7.666, 22.429], [1.277, 4.818, 20.419], [1.278, 8.814, 22.003], [6.843, 3.786, 17.721], [3.268, 6.409, 14.476], [-0.473, 6.228, 20.901], [4.779, 8.814, 22.004], [-0.474, 0.978, 20.902], [1.277, 7.344, 20.611], [3.028, 10.108, 22.379], [8.369, 1.302, 17.131], [3.022, 3.257, 12.55], [1.202, 9.838, 18.326], [2.814, 8.711, 18.021], [6.527, 0.978, 20.904], [3.027, 6.229, 20.901], [4.658, 9.858, 18.203], [-0.454, 7.371, 15.958], [9.118, 3.68, 13.208], [6.864, 1.722, 15.124], [4.821, 7.564, 13.098], [2.052, 0.727, 13.958], [9.766, 4.264, 16.707], [7.565, 7.381, 15.578], [8.304, 9.813, 15.629], [3.513, 4.214, 10.746], [7.324, 5.599, 12.896], [1.924, 2.41, 13.61], [4.721, 5.34, 12.384], [10.125, 4.005, 14.94], [5.103, 0.537, 14.232], [9.342, 2.151, 12.412], [8.465, 1.032, 15.174]]}, "run_times": ["melt and quench of 2 cells with the learned potential PET-MAD, 64 runs (160 atoms): 2,497 to 6,176 s each on 4 vCPUs (AMD EPYC, Intel Xeon).", "r²SCAN relaxation, 125 runs (160 atoms): 102 to 936 s each on 16 vCPUs (AMD EPYC, Intel Xeon).", "HSE06 single point, 4 runs (160 atoms): 386 to 855 s each on 16 vCPUs (AMD EPYC, Intel Xeon)."]}